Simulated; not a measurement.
{"formula": "Y3Ga5O12", "space_group": "Ia-3d", "property": "the electronic and static permittivities, Born charges and optical vibrations at Γ", "method": {"name": "the dielectric response, starting from the crystal as relaxed in BLYP", "program": "our DFT code", "run_in": "BLYP", "as_run": ["Our DFT code calculated the response to a field and the vibrations at Γ by perturbation theory in BLYP, for the relaxed crystal."], "by_quantity": ["birefringence: BLYP, of the electrons alone, at long wavelengths; in size", "refractive index: BLYP, of the electrons alone, at long wavelengths"], "in_general": "Perturbation theory gives the electronic permittivity and, except in most magnets, the Born charges. Where it can't take the ground state's functional, another stands in. Harmonic vibrations give the ions' part. Against measurements, r²SCAN's electronic permittivity was typically 5% off (HSE06's 2%), at worst 31% high or 66% low, and the top frequency 3%. Across 120 crystals, r²SCAN's static permittivity was typically 4% off below 20, and 21% above. Our DFT code gives the electrons' response and force constants. A repeat uses VASP. Our own scripts take slopes where runs give only forces or Berry phases, impose symmetry and sum rules, find the modes, and apply Gonze and Lee's formulas."}, "notes": ["Our DFT code calculated the response to a field and the vibrations at Γ by perturbation theory in BLYP, for the relaxed crystal."], "structure": {"cell": {"a": 12.531}, "sites": [["Y", "24c", 0.125, 0, 0.25], ["Ga", "16a", 0, 0, 0], ["Ga", "24d", 0.375, 0, 0.25], ["O", "96h", 0.0266, 0.0549, 0.6508]], "relaxed_in": "BLYP", "starting_structure": "a measured one from the Crystallography Open Database"}, "values": {"electronic_permittivity": 4.13, "static_permittivity": 15.1, "refractive_index": 2.032, "birefringence": 0, "lowest_optical_vibration_at_Γ_in_cm⁻¹": 93, "highest_vibration_at_Γ_without_the_longitudinal_shift_in_cm⁻¹": 687, "highest_vibration_at_Γ_with_the_longitudinal_shift_in_cm⁻¹": 687}, "notes_on_the_results": {"notes": ["Electronic permittivity ε∞, with the ions held: 4.13. Well below the gap and above the vibrations, the mean gives a refractive index of 2.032.", "Born charges in e, as means over directions: Y +3.78, Ga1 +3.39, Ga2 +2.79 (principal values +2.59, +2.59 and +3.19), O −2.21 (principal values −2.58, −2.07 and −1.97).", "Static permittivity, with the ions free and the cell held: 15.1. Of the 11.0 that the ions add to the mean, 3.62 comes from the vibration at 298 cm⁻¹ (kinetic energy 54% O, 27% Ga and 19% Y), 1.11 from that at 343 cm⁻¹ (69% O and 30% Ga) and 1.05 from that at 132 cm⁻¹ (70% Y and 25% Ga). The lowest vibration that adds 0.1 or more is at 93 cm⁻¹ (65% Y and 26% Ga), and adds 0.27. The polar vibrations' mean frequency, weighted by what each adds and taken over inverse squares, is 206 cm⁻¹.", "Optical vibrations at Γ, without the longitudinal shift, run from 93 to 687 cm⁻¹, and number 237. The lowest one's kinetic energy is 65% Y and 26% Ga, and the highest one's 89% O and 10% Ga. With the field that a long polar wave brings, the polar vibrations reach 657 cm⁻¹ at most, so the highest frequency is still the 687 of one that isn't polar."]}, "run_times": {"this_calculation": ["Our DFT code, BLYP DFPT Γ-point phonons, permittivity and Born charges with their ground state (80 atoms, 3×3×3 k-mesh, 4×4×4 k-mesh for the field's response in a reduced basis): 19 min on 32 vCPUs (AMD EPYC)."]}}